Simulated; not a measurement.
{"material": "LaPd₅ on AlP(001)", "family": "metallic compounds on III–V and II–VI semiconductors", "design": {"semiconductor": "AlP", "face": "(001)", "contact": "LaPd5"}, "name": "LaPd₅ on AlP(001)", "semiconductor": "AlP", "semiconductor_face": "(001)", "contact": "LaPd5", "contact_structure": "relaxed from COD 1522597", "contact_space_group": "P6/mmm", "spin": "none, so any magnetic order is left out", "terminating_element": null, "segregated_element": null, "method": "Periodic cells of alternating semiconductor and contact, each with two interfaces and its own orientation of the contact, which takes the strain. The learned potential PET-MAD chose each cell's endings and arrangement. Our DFT code then relaxed all but the semiconductor's middle in r²SCAN (PAW, 480 eV). A barrier joins r²SCAN's Fermi level to the bulk's HSE06 band edges through the electrostatic potential in that middle, with spin–orbit coupling in the valence edge. It and the interface energy are means of the cell's two interfaces. The interface energy is against the bulk semiconductor and the strained contact, whose strain energy is the learned potential's, at the chemical potentials given, which are in the middle of any range that is left free, and against the pure element for any added atoms. That with no reservoir has each cell at the potentials that favour it least, of those that the two crystals allow. A relaxation has settled once its forces are under 0.12 eV/Å and the next step promises under 0.03 eV, or once they are under 0.35 eV/Å and two steps have gained under 0.03 eV.", "check_against_measurements": {"summary": "This method failed its comparison with measurements on such contacts. Against 47 published barriers of cleanly laid contacts on III–V crystals, nearly all pure metals and two on an antimony-covered face, it was 0.30 eV off (root mean square), and 0.19 eV too low on average. The difference between two contacts on one crystal was 0.22 eV off, which is worse than the 0.17 eV of predicting none, though the difference between two semiconductors under one metal did beat that. These compounds, the ordered alloys and interface energies are unchecked. So these values are this method's, and aren't known to be a real contact's.", "properties": {}}, "notes": ["every interface is clean and at 0 K; the search lets the outer 3 to 4 Å of each crystal mix, which for a reactive metal can take up most or all of the contact, as that may be only 11 Å thick", "the search is short and can miss the lowest arrangement, and the barriers have no image lowering or band bending", "the k-mesh is shifted to leave out the zone's centre, so states at a band's very edge aren't sampled; a negative barrier means that the Fermi level lies in the band, and its size is rough", "VASP supplied the band edges' small steps from the k-mesh to the true extrema, and the spin–orbit shift"], "caution": "Some of these results are doubtful; see the notes after them.", "electron_barrier_eV": 0.75, "hole_barrier_eV": 1.5, "hse06_band_gap_eV": 2.26, "interface_energy_J_per_m2": 0.02, "interface_energy_with_no_reservoir_J_per_m2": 0.48, "values_are": "means over the cells", "cells_without_a_result": 0, "barrier_standard_error_eV": 0.07, "barrier_standard_error_is": "from the 0.14 eV by which such a contact's cells usually scatter", "chemical_potentials_against_the_elements_eV": {"Al": -0.75, "P": -0.75, "La": -1.82, "Pd": -0.36}, "cells": [{"contact_face": "(10-12)", "contact_strains_percent": [6.5, 2.4], "area_angstrom2": 59.9, "formula": "Al40La7P36Pd33", "electron_barrier_eV": 0.81, "hole_barrier_eV": 1.45, "interface_energy_J_per_m2": -0.18, "k_mesh": [6, 2, 1], "largest_force_eV_per_angstrom": 0.075, "relaxation_settled": true, "thickest_mixed_layer_angstrom": 2.8, "contact_atoms": 40, "contact_atoms_over_3.6_angstrom_from_the_semiconductors": 10, "structure_from_the_learned_potential": {"lattice_angstrom": [[3.869, 3.869, 0.0], [-7.738, 7.738, 0.0], [-0.404, 1.123, 37.555]], "species": ["La", "Pd", "Pd", "Pd", "Al", "Al", "Pd", "Pd", "La", "Pd", "Pd", "Pd", "La", "Pd", "Al", "Al", "P", "P", "P", "P", "Al", "Al", "Al", "Al", "P", "P", "P", "P", "Al", "Al", "Al", "Al", "P", "P", "P", "P", "Al", "Al", "Al", "Al", "P", "P", "P", "P", "Al", "Al", "Al", "Al", "P", "P", "P", "P", "Al", "Al", "Al", "Al", "P", "P", "P", "P", "Al", "Al", "Al", "Al", "P", "P", "P", "P", "Al", "Al", "Al", "Al", "P", "P", "P", "P", "Al", "Al", "Al", "Al", "P", "P", "P", "P", "Pd", "Pd", "Pd", "Pd", "Al", "Pd", "Al", "La", "Al", "Pd", "Pd", "Al", "Pd", "Pd", "Pd", "Pd", "Pd", "Pd", "Pd", "La", "Pd", "La", "Pd", "Pd", "Pd", "Pd", "Pd", "La", "Pd", "Pd", "Pd", "Pd"], "cartesian_positions_angstrom": [[0.787, 2.295, -16.265], [-3.322, 6.704, -15.32], [0.042, 4.06, -14.168], [3.239, 3.685, -14.686], [-1.434, 1.957, -13.857], [-1.075, 6.276, -14.366], [-2.894, 4.017, -14.104], [-5.409, 8.341, -13.91], [-2.561, 9.35, -13.644], [-3.692, 6.345, -12.76], [-1.537, 2.698, -11.549], [-1.33, 5.427, -12.028], [1.462, 3.372, -11.876], [-7.353, 8.089, -11.919], [-3.779, 3.816, -11.793], [-4.902, 7.954, -11.464], [-3.871, 9.844, -10.45], [-3.969, 5.839, -10.392], [0.045, 1.724, -10.037], [0.162, 5.737, -10.294], [-1.915, 5.828, -9.049], [-2.004, 9.661, -8.963], [-5.688, 9.712, -8.821], [1.967, 5.768, -8.767], [-5.774, 7.715, -7.552], [-1.941, 3.925, -7.57], [-1.944, 7.73, -7.597], [1.927, 3.85, -7.415], [0.042, 0.005, -6.136], [-0.044, 3.869, -6.132], [-3.876, 3.877, -6.186], [-3.849, 7.728, -6.165], [0.0, 1.935, -4.788], [0.0, 5.804, -4.788], [-3.869, 5.804, -4.788], [-3.869, 9.673, -4.788], [-1.935, 9.673, -3.42], [1.935, 1.935, -3.42], [1.935, 5.804, -3.42], [-1.935, 5.804, -3.42], [-5.804, 7.738, -2.052], [1.935, 3.869, -2.052], [-1.935, 3.869, -2.052], [-1.935, 7.738, -2.052], [-3.869, 3.869, -0.684], [-3.869, 7.738, -0.684], [0.0, 0.0, -0.684], [0.0, 3.869, -0.684], [-3.869, 5.804, 0.684], [-3.869, 9.673, 0.684], [0.0, 1.935, 0.684], [0.0, 5.804, 0.684], [1.935, 5.804, 2.052], [-1.935, 5.804, 2.052], [-5.804, 5.804, 2.052], [1.935, 1.935, 2.052], [-1.935, 3.869, 3.42], [-1.935, 7.738, 3.42], [-5.804, 7.738, 3.42], [1.935, 3.869, 3.42], [0.0, 0.0, 4.788], [0.0, 3.869, 4.788], [-3.869, 3.869, 4.788], [-3.869, 7.738, 4.788], [-0.012, 1.944, 6.166], [0.023, 5.799, 6.17], [-3.886, 5.794, 6.157], [-3.862, 9.677, 6.162], [1.933, 1.961, 7.5], [-1.937, 5.776, 7.485], [-1.939, 9.661, 7.55], [-1.924, 1.95, 7.568], [-5.796, 7.784, 8.882], [-1.977, 7.668, 8.878], [1.97, 3.857, 8.921], [-1.954, 3.911, 8.937], [-3.892, 7.701, 10.274], [-0.065, 7.769, 10.264], [0.02, 3.895, 10.26], [-3.828, 11.543, 10.283], [-4.677, 5.774, 11.596], [0.131, 1.908, 11.603], [0.136, 5.865, 11.62], [-3.146, 9.603, 11.684], [-3.761, 7.591, 12.856], [-3.48, 4.633, 13.362], [-1.754, 2.268, 12.92], [0.538, 3.867, 12.992], [-1.479, 6.529, 13.231], [-4.179, 11.415, 12.947], [-5.784, 9.374, 13.203], [-2.051, 9.771, 14.552], [-1.444, 4.033, 14.761], [0.336, 6.074, 14.915], [0.168, 2.02, 15.039], [1.935, 4.02, 15.142], [-4.882, 8.743, 15.352], [-2.605, 6.473, 15.46], [-3.675, 11.222, 16.347], [-0.317, 4.215, 16.909], [-2.842, 8.667, 17.238], [-4.829, 6.744, 17.289], [2.24, 5.492, 17.251], [0.055, 7.714, 17.154], [-2.318, 6.202, 18.319], [1.619, 2.082, 18.048], [-3.184, 10.81, 18.947], [-1.713, 3.673, 19.252], [0.227, 5.591, 19.233], [-4.047, 8.033, 19.603], [2.796, 4.946, 19.986], [-1.143, 9.177, 20.402], [-1.945, 5.933, 21.035], [-4.504, 10.243, 21.254], [-6.348, 8.201, 21.24], [0.778, 6.93, 21.562]]}, "structure_relaxed_in_r2scan": {"lattice_angstrom": [[3.869, 3.869, 0.0], [-7.738, 7.738, 0.0], [-0.337, 1.201, 37.585]], "species": ["La", "Pd", "Pd", "Pd", "Al", "Al", "Pd", "Pd", "La", "Pd", "Pd", "Pd", "La", "Pd", "Al", "Al", "P", "P", "P", "P", "Al", "Al", "Al", "Al", "P", "P", "P", "P", "Al", "Al", "Al", "Al", "P", "P", "P", "P", "Al", "Al", "Al", "Al", "P", "P", "P", "P", "Al", "Al", "Al", "Al", "P", "P", "P", "P", "Al", "Al", "Al", "Al", "P", "P", "P", "P", "Al", "Al", "Al", "Al", "P", "P", "P", "P", "Al", "Al", "Al", "Al", "P", "P", "P", "P", "Al", "Al", "Al", "Al", "P", "P", "P", "P", "Pd", "Pd", "Pd", "Pd", "Al", "Pd", "Al", "La", "Al", "Pd", "Pd", "Al", "Pd", "Pd", "Pd", "Pd", "Pd", "Pd", "Pd", "La", "Pd", "La", "Pd", "Pd", "Pd", "Pd", "Pd", "La", "Pd", "Pd", "Pd", "Pd"], "cartesian_positions_angstrom": [[0.776, 2.306, -16.28], [-3.353, 6.621, -15.328], [-0.021, 3.931, -14.149], [3.318, 3.663, -14.758], [-1.727, 1.808, -14.091], [-1.061, 6.134, -14.537], [-2.994, 3.98, -14.136], [-5.35, 8.263, -13.938], [-2.576, 9.296, -13.673], [-3.714, 6.267, -12.736], [-1.329, 2.781, -11.909], [-1.239, 5.532, -12.123], [1.566, 3.517, -11.738], [-7.205, 8.135, -11.96], [-3.623, 3.851, -11.722], [-4.828, 7.942, -11.434], [-3.872, 9.838, -10.409], [-3.945, 5.858, -10.337], [-0.0, 1.802, -10.106], [0.098, 5.835, -10.222], [-1.932, 5.841, -8.986], [-2.007, 9.654, -8.951], [-5.746, 9.682, -8.832], [1.96, 5.793, -8.786], [-5.789, 7.707, -7.539], [-1.944, 3.923, -7.543], [-1.956, 7.742, -7.561], [1.927, 3.856, -7.448], [0.021, 0.004, -6.144], [-0.03, 3.87, -6.14], [-3.884, 3.876, -6.177], [-3.864, 7.731, -6.16], [0.0, 1.935, -4.788], [0.0, 5.804, -4.788], [-3.869, 5.804, -4.788], [-3.869, 9.673, -4.788], [-1.935, 9.673, -3.42], [1.935, 1.935, -3.42], [1.935, 5.804, -3.42], [-1.935, 5.804, -3.42], [-5.804, 7.738, -2.052], [1.935, 3.869, -2.052], [-1.935, 3.869, -2.052], [-1.935, 7.738, -2.052], [-3.869, 3.869, -0.684], [-3.869, 7.738, -0.684], [0.0, 0.0, -0.684], [0.0, 3.869, -0.684], [-3.869, 5.804, 0.684], [-3.869, 9.673, 0.684], [0.0, 1.935, 0.684], [0.0, 5.804, 0.684], [1.935, 5.804, 2.052], [-1.935, 5.804, 2.052], [-5.804, 5.804, 2.052], [1.935, 1.935, 2.052], [-1.935, 3.869, 3.42], [-1.935, 7.738, 3.42], [-5.804, 7.738, 3.42], [1.935, 3.869, 3.42], [0.0, 0.0, 4.788], [0.0, 3.869, 4.788], [-3.869, 3.869, 4.788], [-3.869, 7.738, 4.788], [-0.01, 1.941, 6.164], [0.022, 5.799, 6.158], [-3.89, 5.796, 6.151], [-3.866, 9.679, 6.159], [1.931, 1.955, 7.516], [-1.936, 5.778, 7.478], [-1.943, 9.668, 7.549], [-1.928, 1.936, 7.566], [-5.787, 7.776, 8.895], [-1.984, 7.675, 8.857], [1.968, 3.853, 8.933], [-1.963, 3.903, 8.909], [-3.876, 7.698, 10.298], [-0.068, 7.772, 10.231], [-0.009, 3.908, 10.25], [-3.821, 11.526, 10.299], [-4.666, 5.761, 11.601], [0.153, 1.925, 11.575], [0.055, 5.869, 11.572], [-3.074, 9.604, 11.674], [-3.745, 7.616, 12.868], [-3.454, 4.705, 13.443], [-1.77, 2.359, 12.773], [0.602, 3.859, 13.006], [-1.416, 6.608, 13.278], [-4.179, 11.392, 12.964], [-5.82, 9.333, 13.243], [-2.033, 9.77, 14.612], [-1.398, 4.055, 14.722], [0.453, 6.042, 14.884], [0.034, 1.958, 14.99], [1.899, 3.859, 15.236], [-4.938, 8.876, 15.436], [-2.598, 6.495, 15.5], [-3.64, 11.262, 16.39], [-0.326, 4.196, 16.872], [-2.875, 8.685, 17.253], [-4.841, 6.779, 17.292], [2.234, 5.448, 17.266], [0.059, 7.678, 17.137], [-2.319, 6.192, 18.297], [1.625, 2.033, 18.124], [-3.186, 10.834, 18.958], [-1.703, 3.648, 19.207], [0.213, 5.561, 19.181], [-3.995, 8.025, 19.635], [2.809, 4.961, 19.996], [-1.202, 9.24, 20.342], [-1.996, 5.806, 21.021], [-4.406, 10.265, 21.29], [-6.3, 8.3, 21.216], [0.646, 6.958, 21.421]]}}, {"contact_face": "(10-11)", "contact_strains_percent": [2.4, -0.8], "area_angstrom2": 104.8, "formula": "Al55La16P56Pd72", "electron_barrier_eV": 0.8, "hole_barrier_eV": 1.46, "interface_energy_J_per_m2": 0.22, "rough_electron_barriers_at_the_semiconductors_upper_and_lower_faces_from_the_field_in_its_middle_eV": [0.68, 0.92], "depth_of_the_deepest_atom_whose_bonding_differs_from_the_bulks_angstrom": 4.1, "k_mesh": [6, 2, 1], "largest_force_eV_per_angstrom": 0.066, "relaxation_settled": true, "thickest_mixed_layer_angstrom": 3.8, "contact_atoms": 88, "contact_atoms_over_3.6_angstrom_from_the_semiconductors": 47, "structure_from_the_learned_potential": {"lattice_angstrom": [[3.869, 3.869, 0.0], [-15.477, 11.608, 0.0], [1.254, 0.729, 36.86]], "species": ["La", "La", "La", "Pd", "Pd", "Pd", "Pd", "Pd", "Pd", "Pd", "Pd", "Pd", "Pd", "Pd", "P", "P", "Pd", "Pd", "La", "Pd", "La", "La", "Pd", "Pd", "Pd", "P", "Pd", "Pd", "Pd", "Pd", "Pd", "P", "P", "P", "P", "Pd", "Al", "Al", "Al", "Al", "Al", "Al", "Al", "P", "P", "P", "P", "P", "P", "P", "Al", "Al", "Al", "Al", "Al", "Al", "Al", "P", "P", "P", "P", "P", "P", "P", "Al", "Al", "Al", "Al", "Al", "Al", "Al", "P", "P", "P", "P", "P", "P", "P", "Al", "Al", "Al", "Al", "Al", "Al", "Al", "P", "P", "P", "P", "P", "P", "P", "Al", "Al", "Al", "Al", "Al", "Al", "Al", "P", "P", "P", "P", "P", "P", "P", "Al", "Al", "Al", "Al", "Al", "Al", "Al", "P", "P", "P", "P", "P", "P", "P", "Al", "Al", "Al", "Al", "Al", "Al", "Al", "P", "P", "P", "P", "P", "P", "P", "Pd", "Al", "La", "Pd", "Al", "Al", "Al", "Al", "Al", "Pd", "Pd", "Pd", "Pd", "Pd", "Pd", "Pd", "La", "Pd", "La", "La", "Pd", "Pd", "Pd", "Pd", "Pd", "Pd", "Pd", "Pd", "Pd", "La", "La", "La", "Pd", "Pd", "Pd", "Pd", "Pd", "Pd", "Pd", "Pd", "Pd", "Pd", "Pd", "Pd", "Pd", "Pd", "Pd", "La", "La", "La", "Pd", "Pd", "Pd", "Pd", "Pd", "Pd", "Pd", "Pd", "Pd", "Pd", "Pd", "Pd", "Pd", "Pd", "Pd"], "cartesian_positions_angstrom": [[-11.271, 14.04, -15.281], [-8.71, 7.266, -15.294], [-2.448, 4.963, -15.207], [-10.11, 10.6, -14.982], [-3.813, 8.043, -15.171], [-1.167, 1.59, -15.031], [-5.71, 6.055, -14.948], [-8.305, 12.686, -14.829], [0.614, 3.684, -14.752], [-6.261, 8.682, -14.036], [-12.216, 11.709, -13.6], [0.563, 6.257, -13.524], [-1.818, 7.417, -13.384], [0.831, 1.333, -13.234], [-9.913, 12.143, -13.194], [-1.05, 3.06, -13.145], [-8.025, 10.476, -13.126], [-7.474, 5.549, -12.894], [-10.549, 9.184, -12.276], [-10.383, 14.245, -12.203], [-4.859, 6.746, -12.306], [1.935, 3.922, -12.077], [-1.758, 4.919, -11.91], [-7.796, 7.983, -11.684], [-5.866, 9.912, -11.501], [-14.269, 12.444, -11.025], [-9.156, 11.992, -10.933], [-0.609, 2.374, -10.87], [0.214, 6.635, -10.733], [-11.902, 12.554, -10.634], [-2.419, 7.641, -10.694], [-7.959, 9.977, -10.449], [-7.55, 5.856, -10.494], [-3.556, 5.178, -10.257], [-11.828, 10.186, -9.981], [3.655, 3.798, -9.373], [-1.532, 5.771, -9.04], [-5.782, 9.724, -9.021], [-10.012, 13.502, -8.913], [-2.182, 2.018, -8.934], [-13.421, 13.382, -8.864], [-5.574, 5.717, -8.958], [-9.795, 9.772, -8.838], [1.866, 3.854, -7.604], [-1.896, 7.682, -7.562], [-5.766, 7.746, -7.656], [-9.657, 7.744, -7.582], [-1.839, 3.896, -7.524], [-9.7, 11.652, -7.438], [-13.653, 11.561, -7.413], [-7.715, 11.617, -6.159], [-3.85, 7.737, -6.196], [-7.704, 7.735, -6.206], [-0.014, 3.849, -6.12], [-3.825, 3.888, -6.182], [-11.638, 11.594, -6.122], [3.772, 3.88, -6.12], [-11.608, 9.673, -4.788], [-3.869, 9.673, -4.788], [-7.738, 9.673, -4.788], [0.0, 5.804, -4.788], [-3.869, 5.804, -4.788], [-11.608, 13.542, -4.788], [0.0, 1.935, -4.788], [-5.804, 9.673, -3.42], [-1.935, 5.804, -3.42], [-5.804, 5.804, -3.42], [-13.542, 13.542, -3.42], [-1.935, 1.935, -3.42], [-9.673, 9.673, -3.42], [-9.673, 13.542, -3.42], [-9.673, 7.738, -2.052], [-1.935, 7.738, -2.052], [-5.804, 7.738, -2.052], [1.935, 3.869, -2.052], [-1.935, 3.869, -2.052], [-9.673, 11.608, -2.052], [-13.542, 11.608, -2.052], [-3.869, 7.738, -0.684], [0.0, 3.869, -0.684], [-3.869, 3.869, -0.684], [-11.608, 11.608, -0.684], [3.869, 3.869, -0.684], [-7.738, 7.738, -0.684], [-7.738, 11.608, -0.684], [-3.869, 9.673, 0.684], [0.0, 5.804, 0.684], [-3.869, 5.804, 0.684], [-11.608, 13.542, 0.684], [0.0, 1.935, 0.684], [-7.738, 9.673, 0.684], [-11.608, 9.673, 0.684], [-1.935, 5.804, 2.052], [1.935, 1.935, 2.052], [-1.935, 1.935, 2.052], [-9.673, 9.673, 2.052], [-9.673, 13.542, 2.052], [-5.804, 5.804, 2.052], [-5.804, 9.673, 2.052], [-1.935, 7.738, 3.42], [1.935, 3.869, 3.42], [-1.935, 3.869, 3.42], [-9.673, 11.608, 3.42], [-13.542, 11.608, 3.42], [-5.804, 7.738, 3.42], [-9.673, 7.738, 3.42], [0.0, 3.869, 4.788], [-11.608, 11.608, 4.788], [3.869, 3.869, 4.788], [-7.738, 7.738, 4.788], [-7.738, 11.608, 4.788], [-3.869, 3.869, 4.788], [-3.869, 7.738, 4.788], [-0.051, 5.792, 6.227], [-11.549, 13.549, 6.121], [0.002, 1.962, 6.152], [-7.751, 9.669, 6.188], [-11.542, 9.677, 6.148], [-3.945, 5.796, 6.174], [-3.869, 9.652, 6.145], [1.992, 2.034, 7.438], [-9.599, 13.503, 7.464], [-1.914, 2.044, 7.517], [-5.781, 9.531, 7.511], [-2.072, 5.88, 7.57], [-9.662, 9.698, 7.597], [-5.879, 5.704, 7.605], [-13.396, 11.644, 8.634], [-9.774, 7.609, 8.804], [-5.754, 7.645, 8.911], [2.095, 3.896, 8.967], [-2.242, 3.941, 9.018], [-2.122, 7.739, 9.146], [-9.572, 11.822, 9.159], [-0.583, 2.387, 9.958], [-7.812, 7.992, 10.026], [-0.107, 5.6, 10.143], [-9.779, 9.694, 10.211], [-15.075, 11.661, 10.236], [-11.711, 11.903, 10.248], [-4.336, 4.914, 10.603], [-7.446, 11.359, 10.648], [1.681, 2.514, 11.033], [-12.724, 9.552, 10.93], [-5.863, 6.912, 11.143], [-11.447, 13.851, 11.98], [-7.24, 9.328, 12.031], [-2.266, 4.795, 12.014], [-8.93, 7.157, 12.127], [-13.352, 11.91, 12.231], [-3.554, 8.24, 12.234], [-0.353, 6.844, 12.474], [-1.129, 1.863, 12.882], [-10.214, 10.806, 12.903], [-4.684, 5.503, 13.121], [-7.398, 11.838, 13.199], [1.777, 2.776, 13.455], [-6.719, 7.186, 13.706], [-9.401, 13.536, 13.825], [-0.234, 4.536, 13.802], [-2.212, 6.317, 14.343], [-15.007, 11.587, 14.439], [-8.625, 8.906, 14.41], [-3.412, 3.816, 15.652], [-12.343, 12.835, 15.738], [-5.926, 10.173, 15.428], [0.085, 2.497, 15.608], [-8.944, 11.467, 15.581], [-6.406, 5.043, 15.315], [1.88, 4.556, 15.504], [-11.06, 9.667, 15.435], [-4.593, 7.1, 15.332], [-0.61, 4.941, 16.503], [-13.458, 10.104, 16.555], [-7.047, 7.472, 16.456], [-2.476, 6.814, 16.984], [0.108, 0.31, 17.124], [-9.017, 9.239, 17.08], [-1.729, 2.213, 17.694], [-10.756, 11.217, 17.698], [-4.336, 8.725, 17.479], [-5.513, 5.933, 18.561], [0.918, 3.368, 18.677], [-8.034, 12.343, 18.624], [-2.282, 4.666, 18.629], [-11.162, 13.717, 18.747], [-8.528, 7.232, 18.746], [-0.359, 6.613, 18.666], [-13.21, 11.902, 18.728], [-6.797, 9.362, 18.53], [-2.894, 7.081, 19.619], [-0.343, 0.644, 19.772], [-9.265, 9.661, 19.782], [-4.788, 8.854, 20.188], [-2.117, 2.587, 20.368], [-11.062, 11.643, 20.4], [-3.918, 4.457, 20.791], [-12.825, 13.632, 20.915], [-6.429, 10.942, 20.836]]}, "structure_relaxed_in_r2scan": {"lattice_angstrom": [[3.869, 3.869, 0.0], [-15.477, 11.608, 0.0], [1.274, 0.696, 36.829]], "species": ["La", "La", "La", "Pd", "Pd", "Pd", "Pd", "Pd", "Pd", "Pd", "Pd", "Pd", "Pd", "Pd", "P", "P", "Pd", "Pd", "La", "Pd", "La", "La", "Pd", "Pd", "Pd", "P", "Pd", "Pd", "Pd", "Pd", "Pd", "P", "P", "P", "P", "Pd", "Al", "Al", "Al", "Al", "Al", "Al", "Al", "P", "P", "P", "P", "P", "P", "P", "Al", "Al", "Al", "Al", "Al", "Al", "Al", "P", "P", "P", "P", "P", "P", "P", "Al", "Al", "Al", "Al", "Al", "Al", "Al", "P", "P", "P", "P", "P", "P", "P", "Al", "Al", "Al", "Al", "Al", "Al", "Al", "P", "P", "P", "P", "P", "P", "P", "Al", "Al", "Al", "Al", "Al", "Al", "Al", "P", "P", "P", "P", "P", "P", "P", "Al", "Al", "Al", "Al", "Al", "Al", "Al", "P", "P", "P", "P", "P", "P", "P", "Al", "Al", "Al", "Al", "Al", "Al", "Al", "P", "P", "P", "P", "P", "P", "P", "Pd", "Al", "La", "Pd", "Al", "Al", "Al", "Al", "Al", "Pd", "Pd", "Pd", "Pd", "Pd", "Pd", "Pd", "La", "Pd", "La", "La", "Pd", "Pd", "Pd", "Pd", "Pd", "Pd", "Pd", "Pd", "Pd", "La", "La", "La", "Pd", "Pd", "Pd", "Pd", "Pd", "Pd", "Pd", "Pd", "Pd", "Pd", "Pd", "Pd", "Pd", "Pd", "Pd", "La", "La", "La", "Pd", "Pd", "Pd", "Pd", "Pd", "Pd", "Pd", "Pd", "Pd", "Pd", "Pd", "Pd", "Pd", "Pd", "Pd"], "cartesian_positions_angstrom": [[-11.265, 14.098, -15.296], [-8.729, 7.313, -15.257], [-2.457, 4.983, -15.23], [-10.13, 10.612, -14.945], [-3.841, 8.065, -15.157], [-1.157, 1.631, -15.051], [-5.742, 6.075, -14.926], [-8.317, 12.702, -14.775], [0.624, 3.748, -14.727], [-6.293, 8.695, -13.997], [-12.226, 11.773, -13.556], [0.594, 6.32, -13.475], [-1.839, 7.403, -13.372], [0.801, 1.344, -13.209], [-9.952, 12.146, -13.187], [-1.023, 3.065, -13.179], [-8.07, 10.478, -13.061], [-7.473, 5.55, -12.878], [-10.519, 9.108, -12.268], [-10.39, 14.265, -12.16], [-4.885, 6.758, -12.297], [1.923, 3.928, -12.075], [-1.805, 4.858, -11.929], [-7.769, 7.959, -11.583], [-5.856, 9.921, -11.469], [-14.308, 12.468, -11.005], [-9.237, 12.006, -10.932], [-0.653, 2.373, -10.872], [0.189, 6.615, -10.725], [-11.961, 12.566, -10.625], [-2.454, 7.531, -10.675], [-7.947, 10.024, -10.456], [-7.535, 5.784, -10.478], [-3.539, 5.226, -10.24], [-11.802, 10.154, -10.014], [3.585, 3.784, -9.409], [-1.501, 5.747, -9.023], [-5.753, 9.72, -9.014], [-10.009, 13.518, -8.938], [-2.218, 2.005, -8.924], [-13.448, 13.388, -8.844], [-5.594, 5.746, -8.969], [-9.775, 9.74, -8.852], [1.882, 3.859, -7.582], [-1.888, 7.695, -7.573], [-5.762, 7.748, -7.645], [-9.641, 7.739, -7.571], [-1.856, 3.887, -7.522], [-9.696, 11.649, -7.469], [-13.644, 11.546, -7.427], [-7.716, 11.614, -6.17], [-3.842, 7.741, -6.205], [-7.693, 7.735, -6.2], [-0.024, 3.846, -6.13], [-3.828, 3.891, -6.186], [-11.63, 11.589, -6.136], [3.781, 3.881, -6.116], [-11.608, 9.673, -4.788], [-3.869, 9.673, -4.788], [-7.738, 9.673, -4.788], [0.0, 5.804, -4.788], [-3.869, 5.804, -4.788], [-11.608, 13.542, -4.788], [0.0, 1.935, -4.788], [-5.804, 9.673, -3.42], [-1.935, 5.804, -3.42], [-5.804, 5.804, -3.42], [-13.542, 13.542, -3.42], [-1.935, 1.935, -3.42], [-9.673, 9.673, -3.42], [-9.673, 13.542, -3.42], [-9.673, 7.738, -2.052], [-1.935, 7.738, -2.052], [-5.804, 7.738, -2.052], [1.935, 3.869, -2.052], [-1.935, 3.869, -2.052], [-9.673, 11.608, -2.052], [-13.542, 11.608, -2.052], [-3.869, 7.738, -0.684], [0.0, 3.869, -0.684], [-3.869, 3.869, -0.684], [-11.608, 11.608, -0.684], [3.869, 3.869, -0.684], [-7.738, 7.738, -0.684], [-7.738, 11.608, -0.684], [-3.869, 9.673, 0.684], [0.0, 5.804, 0.684], [-3.869, 5.804, 0.684], [-11.608, 13.542, 0.684], [0.0, 1.935, 0.684], [-7.738, 9.673, 0.684], [-11.608, 9.673, 0.684], [-1.935, 5.804, 2.052], [1.935, 1.935, 2.052], [-1.935, 1.935, 2.052], [-9.673, 9.673, 2.052], [-9.673, 13.542, 2.052], [-5.804, 5.804, 2.052], [-5.804, 9.673, 2.052], [-1.935, 7.738, 3.42], [1.935, 3.869, 3.42], [-1.935, 3.869, 3.42], [-9.673, 11.608, 3.42], [-13.542, 11.608, 3.42], [-5.804, 7.738, 3.42], [-9.673, 7.738, 3.42], [0.0, 3.869, 4.788], [-11.608, 11.608, 4.788], [3.869, 3.869, 4.788], [-7.738, 7.738, 4.788], [-7.738, 11.608, 4.788], [-3.869, 3.869, 4.788], [-3.869, 7.738, 4.788], [-0.04, 5.789, 6.222], [-11.554, 13.55, 6.119], [0.006, 1.965, 6.138], [-7.744, 9.671, 6.193], [-11.543, 9.676, 6.149], [-3.937, 5.794, 6.169], [-3.866, 9.648, 6.143], [1.982, 2.066, 7.436], [-9.608, 13.514, 7.467], [-1.9, 2.053, 7.508], [-5.772, 9.525, 7.525], [-2.058, 5.86, 7.566], [-9.664, 9.686, 7.595], [-5.87, 5.687, 7.601], [-13.41, 11.673, 8.6], [-9.794, 7.605, 8.815], [-5.775, 7.623, 8.894], [2.141, 3.917, 8.962], [-2.224, 3.914, 9.005], [-2.096, 7.722, 9.132], [-9.607, 11.897, 9.211], [-0.612, 2.344, 9.989], [-7.809, 7.995, 10.019], [-0.086, 5.578, 10.135], [-9.721, 9.734, 10.138], [-15.057, 11.646, 10.236], [-11.758, 11.876, 10.247], [-4.371, 4.915, 10.636], [-7.44, 11.34, 10.659], [1.666, 2.5, 11.018], [-12.697, 9.529, 11.003], [-5.862, 6.934, 11.151], [-11.45, 13.835, 11.962], [-7.297, 9.324, 12.037], [-2.275, 4.81, 12.017], [-8.938, 7.134, 12.111], [-13.361, 11.915, 12.229], [-3.603, 8.254, 12.299], [-0.391, 6.851, 12.471], [-1.144, 1.881, 12.892], [-10.22, 10.845, 12.937], [-4.68, 5.512, 13.131], [-7.38, 11.86, 13.208], [1.765, 2.786, 13.427], [-6.723, 7.187, 13.706], [-9.388, 13.566, 13.814], [-0.227, 4.555, 13.793], [-2.225, 6.292, 14.358], [-15.003, 11.607, 14.41], [-8.652, 8.864, 14.41], [-3.42, 3.823, 15.693], [-12.338, 12.863, 15.785], [-5.962, 10.174, 15.452], [0.101, 2.493, 15.596], [-8.957, 11.465, 15.57], [-6.381, 5.039, 15.308], [1.877, 4.57, 15.48], [-11.067, 9.672, 15.44], [-4.596, 7.121, 15.327], [-0.614, 4.934, 16.495], [-13.47, 10.126, 16.512], [-7.043, 7.458, 16.463], [-2.49, 6.813, 16.981], [0.083, 0.281, 17.105], [-9.028, 9.21, 17.074], [-1.728, 2.202, 17.69], [-10.744, 11.19, 17.729], [-4.331, 8.74, 17.482], [-5.502, 5.91, 18.577], [0.93, 3.376, 18.685], [-8.022, 12.332, 18.607], [-2.3, 4.663, 18.615], [-11.097, 13.707, 18.762], [-8.499, 7.239, 18.774], [-0.373, 6.612, 18.668], [-13.204, 11.943, 18.708], [-6.805, 9.396, 18.524], [-2.925, 7.075, 19.611], [-0.347, 0.655, 19.734], [-9.295, 9.672, 19.769], [-4.813, 8.85, 20.188], [-2.108, 2.594, 20.357], [-11.086, 11.626, 20.434], [-3.891, 4.449, 20.809], [-12.774, 13.66, 20.926], [-6.424, 10.958, 20.838]]}}, {"contact_face": "(11-20)", "contact_strains_percent": [-3.2, -6.5], "area_angstrom2": 74.9, "formula": "Al39La11P40Pd43", "electron_barrier_eV": 0.75, "hole_barrier_eV": 1.51, "interface_energy_J_per_m2": -0.24, "rough_electron_barriers_at_the_semiconductors_upper_and_lower_faces_from_the_field_in_its_middle_eV": [0.62, 0.88], "depth_of_the_deepest_atom_whose_bonding_differs_from_the_bulks_angstrom": 4.1, "k_mesh": [4, 4, 1], "largest_force_eV_per_angstrom": 0.09, "relaxation_settled": true, "thickest_mixed_layer_angstrom": 5.1, "contact_atoms": 54, "contact_atoms_over_3.6_angstrom_from_the_semiconductors": 18, "structure_from_the_learned_potential": {"lattice_angstrom": [[3.869, 7.738, 0.0], [-7.738, 3.869, 0.0], [3.56, -1.948, 34.232]], "species": ["La", "La", "Pd", "Pd", "Pd", "Pd", "Pd", "Pd", "P", "Pd", "Pd", "Pd", "La", "La", "P", "Al", "Pd", "Pd", "P", "Pd", "P", "P", "Pd", "Pd", "Pd", "Al", "Al", "Al", "Al", "Al", "P", "P", "P", "P", "P", "Al", "Al", "Al", "Al", "Al", "P", "P", "P", "P", "P", "Al", "Al", "Al", "Al", "Al", "P", "P", "P", "P", "P", "Al", "Al", "Al", "Al", "Al", "P", "P", "P", "P", "P", "Al", "Al", "Al", "Al", "Al", "P", "P", "P", "P", "P", "Al", "Al", "Al", "Al", "Al", "P", "P", "P", "P", "P", "Al", "Al", "Al", "Al", "Al", "Pd", "P", "P", "P", "P", "P", "Al", "La", "La", "Al", "Pd", "Pd", "La", "Pd", "Pd", "Pd", "Pd", "Pd", "Pd", "Pd", "Pd", "Al", "Pd", "Pd", "Pd", "La", "La", "Pd", "Pd", "Pd", "Pd", "Pd", "Pd", "La", "La", "Pd", "Pd", "Pd", "Pd", "Pd", "Pd", "Pd", "Pd"], "cartesian_positions_angstrom": [[-1.33, 2.135, -14.725], [0.596, 5.926, -14.742], [-1.974, 7.195, -14.621], [-6.568, 4.647, -14.456], [-3.849, 3.339, -14.432], [-4.284, 5.934, -14.126], [-2.229, 9.744, -14.211], [-4.7, 8.512, -14.077], [-4.221, 10.764, -13.583], [-1.97, 4.872, -13.215], [0.074, 8.759, -12.893], [1.084, 2.905, -12.74], [-2.77, 7.835, -11.916], [-5.088, 3.971, -11.877], [-0.2, 4.665, -11.85], [2.103, 7.779, -11.811], [2.105, 5.24, -11.488], [-1.752, 2.658, -11.519], [0.208, 1.566, -10.57], [-0.072, 6.756, -10.682], [-0.016, 9.189, -10.44], [-3.828, 5.86, -10.131], [-3.811, 10.782, -10.23], [-0.013, 4.15, -9.584], [-3.958, 8.188, -9.146], [1.833, 5.895, -9.016], [-1.83, 5.83, -8.918], [-1.884, 1.893, -9.031], [-5.803, 5.792, -8.874], [-1.928, 9.655, -8.926], [-5.789, 3.843, -7.52], [1.836, 3.886, -7.532], [1.957, 7.763, -7.559], [-1.921, 3.824, -7.584], [-1.903, 7.726, -7.488], [0.047, 7.754, -6.148], [-3.859, 3.868, -6.163], [-3.882, 7.749, -6.166], [0.006, -0.012, -6.161], [-0.058, 3.863, -6.129], [0.0, 9.673, -4.788], [-3.869, 5.804, -4.788], [-3.869, 9.673, -4.788], [0.0, 1.935, -4.788], [0.0, 5.804, -4.788], [1.935, 5.804, -3.42], [-1.935, 1.935, -3.42], [-1.935, 5.804, -3.42], [-1.935, 9.673, -3.42], [-5.804, 5.804, -3.42], [1.935, 7.738, -2.052], [-1.935, 3.869, -2.052], [-1.935, 7.738, -2.052], [-5.804, 3.869, -2.052], [1.935, 3.869, -2.052], [-3.869, 7.738, -0.684], [0.0, 0.0, -0.684], [0.0, 3.869, -0.684], [0.0, 7.738, -0.684], [-3.869, 3.869, -0.684], [-3.869, 9.673, 0.684], [0.0, 1.935, 0.684], [0.0, 5.804, 0.684], [-3.869, 1.935, 0.684], [-3.869, 5.804, 0.684], [-1.935, 5.804, 2.052], [-1.935, 9.673, 2.052], [-5.804, 5.804, 2.052], [1.935, 5.804, 2.052], [-1.935, 1.935, 2.052], [-1.935, 7.738, 3.42], [-5.804, 3.869, 3.42], [1.935, 3.869, 3.42], [1.935, 7.738, 3.42], [-1.935, 3.869, 3.42], [0.0, 3.869, 4.788], [0.0, 7.738, 4.788], [-3.869, 3.869, 4.788], [-3.869, 7.738, 4.788], [0.0, 0.0, 4.788], [-0.038, 5.807, 6.135], [-3.828, 1.945, 6.167], [-3.872, 5.813, 6.232], [-3.898, 9.647, 6.188], [0.025, 1.936, 6.141], [-1.922, 9.644, 7.5], [-1.866, 2.011, 7.542], [-5.837, 5.825, 7.596], [1.854, 5.807, 7.548], [-1.912, 5.749, 7.609], [-3.929, 7.875, 8.694], [-5.888, 3.828, 8.947], [-1.562, 7.739, 8.931], [1.463, 3.92, 8.98], [1.944, 7.756, 8.908], [-1.892, 3.865, 9.054], [-3.734, 10.25, 10.091], [-3.818, 2.098, 10.368], [-0.009, 2.003, 10.715], [-4.228, 6.306, 10.885], [2.358, 4.659, 11.093], [-2.571, 8.174, 11.124], [-0.467, 5.84, 11.032], [-5.528, 4.148, 11.339], [2.002, 7.509, 11.217], [-3.697, 10.372, 12.676], [-3.15, 4.992, 12.656], [-5.853, 6.485, 12.859], [-1.032, 9.349, 12.968], [1.615, 5.296, 13.634], [-0.65, 3.948, 13.266], [-2.642, 2.601, 13.764], [-0.349, 1.334, 13.752], [-1.129, 6.581, 13.872], [1.174, 7.888, 13.633], [-3.643, 7.867, 14.262], [-5.495, 4.007, 14.51], [0.997, 3.167, 15.417], [3.009, 6.917, 15.402], [-2.431, 4.612, 15.387], [-0.348, 8.793, 15.556], [-4.111, 3.283, 17.062], [-2.188, 7.082, 16.695], [-1.628, 1.971, 16.98], [0.294, 5.866, 16.746], [-4.55, 5.902, 16.8], [-2.589, 9.741, 16.728], [-6.912, 4.646, 16.849], [-4.943, 8.529, 16.896], [-2.565, 5.018, 18.43], [-0.695, 8.656, 18.297], [1.074, 3.064, 18.218], [3.326, 6.837, 18.437]]}, "structure_relaxed_in_r2scan": {"lattice_angstrom": [[3.869, 7.738, 0.0], [-7.738, 3.869, 0.0], [3.546, -1.954, 34.28]], "species": ["La", "La", "Pd", "Pd", "Pd", "Pd", "Pd", "Pd", "P", "Pd", "Pd", "Pd", "La", "La", "P", "Al", "Pd", "Pd", "P", "Pd", "P", "P", "Pd", "Pd", "Pd", "Al", "Al", "Al", "Al", "Al", "P", "P", "P", "P", "P", "Al", "Al", "Al", "Al", "Al", "P", "P", "P", "P", "P", "Al", "Al", "Al", "Al", "Al", "P", "P", "P", "P", "P", "Al", "Al", "Al", "Al", "Al", "P", "P", "P", "P", "P", "Al", "Al", "Al", "Al", "Al", "P", "P", "P", "P", "P", "Al", "Al", "Al", "Al", "Al", "P", "P", "P", "P", "P", "Al", "Al", "Al", "Al", "Al", "Pd", "P", "P", "P", "P", "P", "Al", "La", "La", "Al", "Pd", "Pd", "La", "Pd", "Pd", "Pd", "Pd", "Pd", "Pd", "Pd", "Pd", "Al", "Pd", "Pd", "Pd", "La", "La", "Pd", "Pd", "Pd", "Pd", "Pd", "Pd", "La", "La", "Pd", "Pd", "Pd", "Pd", "Pd", "Pd", "Pd", "Pd"], "cartesian_positions_angstrom": [[-1.326, 2.122, -14.788], [0.605, 5.914, -14.819], [-1.924, 7.186, -14.571], [-6.53, 4.664, -14.495], [-3.851, 3.352, -14.483], [-4.263, 5.953, -14.111], [-2.225, 9.739, -14.27], [-4.701, 8.526, -14.059], [-4.194, 10.797, -13.658], [-1.936, 4.833, -13.252], [0.084, 8.791, -12.94], [1.031, 2.95, -12.833], [-2.756, 7.795, -11.909], [-5.099, 4.003, -11.893], [-0.17, 4.681, -11.868], [2.14, 7.723, -11.875], [2.105, 5.194, -11.427], [-1.662, 2.595, -11.538], [0.182, 1.55, -10.48], [-0.022, 6.775, -10.698], [-0.008, 9.217, -10.474], [-3.834, 5.835, -10.112], [-3.813, 10.782, -10.259], [-0.038, 4.149, -9.633], [-3.935, 8.205, -9.188], [1.848, 5.891, -9.004], [-1.813, 5.84, -8.926], [-1.92, 1.894, -9.014], [-5.798, 5.805, -8.84], [-1.929, 9.669, -8.935], [-5.785, 3.85, -7.508], [1.836, 3.899, -7.517], [1.934, 7.76, -7.546], [-1.932, 3.828, -7.579], [-1.91, 7.739, -7.491], [0.029, 7.754, -6.144], [-3.856, 3.868, -6.161], [-3.879, 7.746, -6.165], [0.002, -0.011, -6.168], [-0.064, 3.862, -6.13], [0.0, 9.673, -4.788], [-3.869, 5.804, -4.788], [-3.869, 9.673, -4.788], [0.0, 1.935, -4.788], [0.0, 5.804, -4.788], [1.935, 5.804, -3.42], [-1.935, 1.935, -3.42], [-1.935, 5.804, -3.42], [-1.935, 9.673, -3.42], [-5.804, 5.804, -3.42], [1.935, 7.738, -2.052], [-1.935, 3.869, -2.052], [-1.935, 7.738, -2.052], [-5.804, 3.869, -2.052], [1.935, 3.869, -2.052], [-3.869, 7.738, -0.684], [0.0, 0.0, -0.684], [0.0, 3.869, -0.684], [0.0, 7.738, -0.684], [-3.869, 3.869, -0.684], [-3.869, 9.673, 0.684], [0.0, 1.935, 0.684], [0.0, 5.804, 0.684], [-3.869, 1.935, 0.684], [-3.869, 5.804, 0.684], [-1.935, 5.804, 2.052], [-1.935, 9.673, 2.052], [-5.804, 5.804, 2.052], [1.935, 5.804, 2.052], [-1.935, 1.935, 2.052], [-1.935, 7.738, 3.42], [-5.804, 3.869, 3.42], [1.935, 3.869, 3.42], [1.935, 7.738, 3.42], [-1.935, 3.869, 3.42], [0.0, 3.869, 4.788], [0.0, 7.738, 4.788], [-3.869, 3.869, 4.788], [-3.869, 7.738, 4.788], [0.0, 0.0, 4.788], [-0.026, 5.803, 6.131], [-3.836, 1.945, 6.164], [-3.864, 5.808, 6.221], [-3.896, 9.651, 6.17], [0.034, 1.936, 6.133], [-1.93, 9.625, 7.501], [-1.86, 1.993, 7.522], [-5.832, 5.814, 7.588], [1.864, 5.8, 7.548], [-1.898, 5.754, 7.594], [-3.924, 7.852, 8.676], [-5.898, 3.814, 8.932], [-1.56, 7.732, 8.937], [1.481, 3.916, 8.976], [1.958, 7.742, 8.897], [-1.904, 3.856, 9.019], [-3.719, 10.257, 10.133], [-3.809, 2.096, 10.313], [0.004, 2.0, 10.662], [-4.25, 6.324, 10.935], [2.35, 4.694, 11.094], [-2.594, 8.182, 11.137], [-0.493, 5.795, 11.016], [-5.526, 4.132, 11.341], [2.023, 7.541, 11.207], [-3.726, 10.388, 12.703], [-3.152, 5.004, 12.688], [-5.921, 6.504, 12.824], [-1.029, 9.371, 12.932], [1.602, 5.293, 13.668], [-0.668, 3.96, 13.336], [-2.664, 2.596, 13.768], [-0.385, 1.354, 13.753], [-1.144, 6.611, 13.839], [1.169, 7.885, 13.608], [-3.642, 7.879, 14.29], [-5.504, 4.032, 14.548], [1.035, 3.134, 15.413], [2.985, 6.959, 15.428], [-2.448, 4.66, 15.385], [-0.363, 8.773, 15.532], [-4.076, 3.272, 17.031], [-2.199, 7.1, 16.718], [-1.619, 1.982, 17.008], [0.285, 5.871, 16.842], [-4.551, 5.894, 16.821], [-2.588, 9.772, 16.716], [-6.914, 4.664, 16.906], [-4.943, 8.525, 16.859], [-2.527, 5.014, 18.426], [-0.702, 8.676, 18.284], [1.068, 3.104, 18.241], [3.299, 6.825, 18.42]]}}, {"contact_face": "(0001)", "contact_strains_percent": [2.4, -1.5], "area_angstrom2": 74.9, "formula": "Al50La10P44Pd49", "electron_barrier_eV": 0.66, "hole_barrier_eV": 1.6, "interface_energy_J_per_m2": 0.29, "rough_electron_barriers_at_the_semiconductors_upper_and_lower_faces_from_the_field_in_its_middle_eV": [0.74, 0.58], "depth_of_the_deepest_atom_whose_bonding_differs_from_the_bulks_angstrom": 4.1, "k_mesh": [6, 2, 1], "largest_force_eV_per_angstrom": 0.077, "relaxation_settled": true, "thickest_mixed_layer_angstrom": 2.8, "contact_atoms": 59, "contact_atoms_over_3.6_angstrom_from_the_semiconductors": 28, "structure_from_the_learned_potential": {"lattice_angstrom": [[3.869, 3.869, 0.0], [-11.608, 7.738, 0.0], [-3.844, 3.591, 38.775]], "species": ["La", "La", "La", "Pd", "Pd", "Pd", "Pd", "Pd", "Pd", "Al", "Al", "Pd", "Al", "Al", "Al", "Pd", "Pd", "Pd", "Pd", "P", "P", "P", "P", "Pd", "Pd", "Al", "Al", "Al", "Al", "Al", "P", "P", "P", "P", "P", "Al", "Al", "Al", "Al", "Al", "P", "P", "P", "P", "P", "Al", "Al", "Al", "Al", "Al", "P", "P", "P", "P", "P", "Al", "Al", "Al", "Al", "Al", "P", "P", "P", "P", "P", "Al", "Al", "Al", "Al", "Al", "P", "P", "P", "P", "P", "Al", "Al", "Al", "Al", "Al", "P", "P", "P", "P", "P", "Al", "Al", "Al", "Al", "Al", "P", "P", "P", "P", "P", "Al", "Al", "Al", "Al", "Al", "Pd", "P", "P", "P", "P", "P", "Pd", "Pd", "Pd", "Al", "Pd", "Al", "Al", "Al", "Al", "Pd", "Pd", "Pd", "Pd", "Pd", "Pd", "Pd", "La", "La", "La", "Pd", "Pd", "Pd", "Pd", "Pd", "Pd", "Pd", "Pd", "Pd", "La", "La", "La", "La", "Pd", "Pd", "Pd", "Pd", "Pd", "Pd", "Pd", "Pd", "Pd", "Pd", "Pd", "Pd", "Pd", "Pd", "Pd"], "cartesian_positions_angstrom": [[-5.663, 4.302, -14.802], [-7.004, 9.354, -14.674], [-0.364, 2.9, -14.3], [-4.744, 7.36, -14.024], [-9.837, 8.205, -13.663], [-2.584, 5.086, -13.948], [-7.724, 6.261, -13.908], [2.517, 4.002, -13.858], [0.317, 6.188, -13.876], [-3.895, 4.157, -12.092], [0.144, 0.002, -11.862], [-5.844, 9.253, -11.993], [-8.042, 7.652, -11.848], [-3.576, 7.863, -11.904], [1.035, 5.071, -11.878], [-1.454, 3.32, -11.758], [-5.77, 6.111, -11.822], [-9.943, 10.37, -11.648], [-1.659, 6.171, -11.584], [-7.714, 9.635, -10.411], [-0.098, 1.844, -10.287], [-7.74, 5.796, -10.265], [-3.834, 5.814, -10.286], [-3.628, 3.365, -9.718], [0.079, 4.409, -9.752], [-9.669, 9.686, -8.975], [-1.888, 1.862, -8.799], [-5.801, 5.847, -8.9], [-1.816, 5.893, -8.95], [-5.832, 9.651, -8.927], [1.957, 3.792, -7.483], [-1.938, 3.906, -7.549], [-9.669, 7.743, -7.591], [-5.81, 3.907, -7.517], [-5.811, 7.758, -7.525], [-11.56, 7.734, -6.148], [-3.881, 7.742, -6.15], [-7.751, 7.738, -6.168], [0.001, 3.862, -6.14], [-3.88, 3.878, -6.148], [0.0, 1.935, -4.788], [-7.738, 5.804, -4.788], [-7.738, 9.673, -4.788], [0.0, 5.804, -4.788], [-3.869, 5.804, -4.788], [-5.804, 9.673, -3.42], [-1.935, 5.804, -3.42], [-5.804, 5.804, -3.42], [-9.673, 9.673, -3.42], [-1.935, 1.935, -3.42], [-9.673, 7.738, -2.052], [-5.804, 3.869, -2.052], [-5.804, 7.738, -2.052], [1.935, 3.869, -2.052], [-1.935, 3.869, -2.052], [-3.869, 7.738, -0.684], [0.0, 3.869, -0.684], [-3.869, 3.869, -0.684], [-7.738, 7.738, -0.684], [0.0, 0.0, -0.684], [-7.738, 5.804, 0.684], [0.0, 5.804, 0.684], [-3.869, 5.804, 0.684], [-7.738, 9.673, 0.684], [0.0, 1.935, 0.684], [-1.935, 5.804, 2.052], [-9.673, 9.673, 2.052], [-1.935, 1.935, 2.052], [-5.804, 5.804, 2.052], [-5.804, 9.673, 2.052], [-5.804, 3.869, 3.42], [1.935, 3.869, 3.42], [-1.935, 3.869, 3.42], [-5.804, 7.738, 3.42], [-9.673, 7.738, 3.42], [0.0, 3.869, 4.788], [-7.738, 7.738, 4.788], [0.0, 0.0, 4.788], [-3.869, 3.869, 4.788], [-3.869, 7.738, 4.788], [-0.0, 5.801, 6.174], [-7.74, 9.668, 6.159], [-0.02, 1.946, 6.162], [-3.849, 5.804, 6.161], [-7.741, 5.797, 6.162], [-5.79, 5.785, 7.499], [1.922, 1.938, 7.506], [-5.808, 9.684, 7.53], [-1.927, 5.781, 7.548], [-1.942, 1.955, 7.55], [-5.812, 7.709, 8.867], [1.962, 3.866, 8.879], [-9.723, 7.762, 8.889], [-5.738, 3.867, 8.918], [-1.958, 3.878, 8.98], [-3.854, 7.705, 10.21], [-7.772, 7.739, 10.211], [0.055, 3.837, 10.232], [3.849, 3.877, 10.311], [-3.854, 3.796, 10.411], [-5.78, 5.436, 11.4], [-8.1, 5.797, 11.488], [0.018, 1.976, 11.668], [-7.802, 9.625, 11.678], [0.157, 5.605, 11.784], [-3.546, 6.082, 11.93], [-3.863, 3.922, 12.941], [3.862, 3.875, 13.195], [-7.985, 7.517, 13.176], [-9.67, 9.438, 13.235], [-5.156, 7.274, 13.318], [-1.737, 2.212, 13.322], [-5.974, 9.674, 13.274], [-2.696, 8.134, 13.399], [-1.635, 5.375, 13.334], [0.703, 3.889, 13.477], [-2.188, 3.897, 15.255], [-7.782, 5.487, 15.134], [-0.175, 1.846, 15.338], [-1.436, 6.926, 15.237], [2.663, 2.76, 15.391], [-6.654, 8.491, 15.366], [-4.469, 6.054, 15.686], [-9.738, 7.573, 16.131], [0.641, 4.878, 16.235], [-2.094, 5.575, 17.789], [3.251, 4.329, 17.868], [-7.118, 6.868, 17.558], [-5.168, 8.783, 17.763], [-3.905, 3.522, 17.645], [1.303, 2.395, 17.799], [-2.754, 8.047, 17.265], [-1.295, 3.046, 17.771], [-7.722, 9.462, 17.76], [-5.317, 5.389, 19.202], [-3.753, 7.192, 20.902], [1.14, 5.005, 20.143], [-10.003, 7.792, 20.076], [-1.027, 6.701, 20.211], [-0.131, 2.415, 20.129], [-6.457, 8.463, 20.081], [-7.862, 6.066, 20.09], [-2.431, 4.302, 20.159], [-8.743, 10.398, 20.1], [-1.837, 5.885, 22.709], [3.312, 4.602, 22.323], [-6.854, 7.254, 22.443], [-4.91, 9.162, 22.553], [-3.658, 3.873, 22.546], [1.461, 2.592, 22.438], [-2.213, 8.664, 22.524], [-1.094, 3.334, 22.516], [-7.494, 9.801, 22.43]]}, "structure_relaxed_in_r2scan": {"lattice_angstrom": [[3.869, 3.869, 0.0], [-11.608, 7.738, 0.0], [-3.801, 3.458, 38.8]], "species": ["La", "La", "La", "Pd", "Pd", "Pd", "Pd", "Pd", "Pd", "Al", "Al", "Pd", "Al", "Al", "Al", "Pd", "Pd", "Pd", "Pd", "P", "P", "P", "P", "Pd", "Pd", "Al", "Al", "Al", "Al", "Al", "P", "P", "P", "P", "P", "Al", "Al", "Al", "Al", "Al", "P", "P", "P", "P", "P", "Al", "Al", "Al", "Al", "Al", "P", "P", "P", "P", "P", "Al", "Al", "Al", "Al", "Al", "P", "P", "P", "P", "P", "Al", "Al", "Al", "Al", "Al", "P", "P", "P", "P", "P", "Al", "Al", "Al", "Al", "Al", "P", "P", "P", "P", "P", "Al", "Al", "Al", "Al", "Al", "P", "P", "P", "P", "P", "Al", "Al", "Al", "Al", "Al", "Pd", "P", "P", "P", "P", "P", "Pd", "Pd", "Pd", "Al", "Pd", "Al", "Al", "Al", "Al", "Pd", "Pd", "Pd", "Pd", "Pd", "Pd", "Pd", "La", "La", "La", "Pd", "Pd", "Pd", "Pd", "Pd", "Pd", "Pd", "Pd", "Pd", "La", "La", "La", "La", "Pd", "Pd", "Pd", "Pd", "Pd", "Pd", "Pd", "Pd", "Pd", "Pd", "Pd", "Pd", "Pd", "Pd", "Pd"], "cartesian_positions_angstrom": [[-5.799, 4.229, -14.826], [-7.042, 9.334, -14.769], [-0.39, 2.826, -13.951], [-4.973, 7.263, -14.046], [-9.869, 8.159, -13.643], [-2.542, 5.038, -14.131], [-7.83, 6.198, -14.001], [2.494, 3.978, -13.883], [0.205, 6.066, -13.968], [-3.742, 4.138, -12.267], [0.106, -0.082, -11.871], [-5.93, 9.272, -12.09], [-7.947, 7.558, -11.906], [-3.868, 7.729, -11.907], [0.921, 5.257, -11.771], [-1.337, 3.553, -11.502], [-5.805, 5.593, -11.945], [-10.007, 10.57, -11.594], [-1.763, 6.326, -11.777], [-7.723, 9.552, -10.414], [-0.08, 1.772, -10.299], [-7.772, 5.749, -10.282], [-3.83, 5.76, -10.258], [-3.667, 3.29, -9.914], [0.227, 4.405, -9.48], [-9.67, 9.664, -8.988], [-1.838, 1.984, -8.782], [-5.815, 5.819, -8.913], [-1.783, 5.884, -9.007], [-5.84, 9.643, -8.925], [1.947, 3.811, -7.521], [-1.894, 3.954, -7.508], [-9.674, 7.737, -7.583], [-5.803, 3.891, -7.536], [-5.815, 7.74, -7.533], [-11.57, 7.738, -6.162], [-3.873, 7.738, -6.165], [-7.751, 7.735, -6.173], [0.027, 3.867, -6.131], [-3.876, 3.882, -6.163], [0.0, 1.935, -4.788], [-7.738, 5.804, -4.788], [-7.738, 9.673, -4.788], [0.0, 5.804, -4.788], [-3.869, 5.804, -4.788], [-5.804, 9.673, -3.42], [-1.935, 5.804, -3.42], [-5.804, 5.804, -3.42], [-9.673, 9.673, -3.42], [-1.935, 1.935, -3.42], [-9.673, 7.738, -2.052], [-5.804, 3.869, -2.052], [-5.804, 7.738, -2.052], [1.935, 3.869, -2.052], [-1.935, 3.869, -2.052], [-3.869, 7.738, -0.684], [0.0, 3.869, -0.684], [-3.869, 3.869, -0.684], [-7.738, 7.738, -0.684], [0.0, 0.0, -0.684], [-7.738, 5.804, 0.684], [0.0, 5.804, 0.684], [-3.869, 5.804, 0.684], [-7.738, 9.673, 0.684], [0.0, 1.935, 0.684], [-1.935, 5.804, 2.052], [-9.673, 9.673, 2.052], [-1.935, 1.935, 2.052], [-5.804, 5.804, 2.052], [-5.804, 9.673, 2.052], [-5.804, 3.869, 3.42], [1.935, 3.869, 3.42], [-1.935, 3.869, 3.42], [-5.804, 7.738, 3.42], [-9.673, 7.738, 3.42], [0.0, 3.869, 4.788], [-7.738, 7.738, 4.788], [0.0, 0.0, 4.788], [-3.869, 3.869, 4.788], [-3.869, 7.738, 4.788], [-0.002, 5.802, 6.169], [-7.739, 9.673, 6.154], [-0.019, 1.949, 6.158], [-3.853, 5.804, 6.155], [-7.737, 5.801, 6.16], [-5.788, 5.791, 7.511], [1.923, 1.955, 7.514], [-5.806, 9.693, 7.532], [-1.933, 5.784, 7.547], [-1.944, 1.969, 7.553], [-5.798, 7.726, 8.87], [1.959, 3.89, 8.884], [-9.72, 7.777, 8.887], [-5.743, 3.863, 8.903], [-1.965, 3.888, 8.985], [-3.847, 7.753, 10.227], [-7.761, 7.781, 10.21], [0.05, 3.859, 10.244], [3.85, 3.912, 10.323], [-3.863, 3.789, 10.43], [-5.713, 5.364, 11.41], [-8.033, 5.853, 11.515], [0.048, 2.009, 11.681], [-7.796, 9.67, 11.646], [0.178, 5.611, 11.816], [-3.522, 6.111, 11.925], [-3.797, 3.925, 12.984], [3.904, 3.94, 13.304], [-8.01, 7.492, 13.315], [-9.602, 9.451, 13.255], [-5.22, 7.363, 13.18], [-1.657, 2.28, 13.353], [-6.01, 9.714, 13.279], [-2.74, 8.112, 13.358], [-1.618, 5.437, 13.349], [0.901, 3.942, 13.463], [-2.159, 3.96, 15.292], [-7.711, 5.374, 15.233], [-0.114, 1.953, 15.394], [-1.555, 7.007, 15.28], [2.71, 2.778, 15.464], [-6.636, 8.513, 15.407], [-4.516, 6.068, 15.407], [-9.733, 7.586, 16.125], [0.699, 4.929, 16.195], [-2.012, 5.592, 17.678], [3.181, 4.361, 17.832], [-7.225, 6.924, 17.622], [-5.158, 8.793, 17.702], [-3.842, 3.524, 17.667], [1.32, 2.34, 17.867], [-2.583, 8.186, 17.517], [-1.23, 3.092, 17.802], [-7.691, 9.537, 17.801], [-4.69, 6.113, 18.662], [-4.214, 6.536, 21.555], [0.681, 5.017, 20.115], [-9.596, 7.605, 20.048], [-1.475, 7.221, 20.111], [-0.233, 2.061, 20.114], [-6.499, 8.363, 20.056], [-7.372, 5.429, 20.037], [-2.39, 4.236, 20.128], [-8.727, 10.591, 20.105], [-1.725, 5.746, 22.639], [3.246, 4.428, 22.35], [-6.923, 7.074, 22.418], [-5.026, 9.144, 22.352], [-3.702, 3.828, 22.569], [1.375, 2.435, 22.353], [-2.414, 8.384, 22.588], [-1.169, 3.169, 22.457], [-7.634, 9.613, 22.406]]}}], "notes_on_the_results": {"notes": ["in all of its cells the two crystals have mixed, so the interface isn't abrupt: the barrier there is that of the mixed layer found, and not of the contact's own crystal and face, and the interface energy includes the heat of that reaction, as far as this thin cell and short search let it go", "the search could add or remove atoms at the chemical potentials given, as if from a reservoir, and the interface energy includes what that gained; had the two crystals been their only source, with pure elements left over, the same cells would give 0.48 J/m², or less if those elements reacted in turn"]}, "run_times": ["structure search with the learned potential PET-MAD, 4 runs (116 to 199 atoms): 495 to 1,149 s each on 16 vCPUs (AMD EPYC, Intel Xeon).", "r²SCAN relaxation in our DFT code, 4 runs (116 to 199 atoms): 121 to 603 s each on 16 vCPUs (AMD EPYC).", "r²SCAN single point in our DFT code (116 atoms): 357 s on 16 vCPUs (Intel Xeon).", "r²SCAN single point in our DFT code (199 atoms): 196 s on 60 vCPUs (AMD EPYC).", "r²SCAN single point in our DFT code, 2 runs (133 to 153 atoms): 209 to 286 s each on 16 vCPUs (AMD EPYC, Intel Xeon)."]}